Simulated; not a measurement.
{"material": "amorphous Ta₀.₇Al₀.₃O₂.₂ on Si", "family": "amorphous insulators on silicon, germanium and other cubic channels", "design": {"channel": "Si", "host": "Ta", "guest": "Al", "share": 0.3, "nitrogen": 0}, "what": "one periodic stack of amorphous Ta₀.₇Al₀.₃O₂.₂ and Si(001), with two interfaces", "formula": "Al11Ta25O95Si88", "method": "A stack is periodic, with two abrupt interfaces on Si(001), and has no native oxide, interlayer, hydrogen or fixed charge. The insulator has just enough extra anions to take the electrons of the faces' cut bonds. The insulator was melted and quenched between the faces by the learned potential PET-MAD, with every mass set to 25 u, under restraints that keep the channel whole, its back bonds free of anions, the anions apart and the film unpolarised. Then r²SCAN relaxed it for up to about eight steps at one k-point, with the channel's inner planes held, and lined up the two sides by the potentials at their atoms. The insulator's edges are medians over 6 cells of the glass alone, which PET-MAD quenched and r²SCAN relaxed. They are from PBE0 with 1/ε∞ of exact exchange, in one snapshot of PET-MAD's zero-point and 300 K vibrations. The channel's edges are HSE06's at r²SCAN's lattice, with the valence edge raised as spin–orbit coupling raises r²SCAN's. The code is our DFT code, but for the channel's lattice and spin–orbit shift and the glass's ε∞, which are VASP's.", "check_against_measurements": {"summary": "This method failed its check, against internal photoemission from one group on 12 channels and photoemission from seven groups on silicon. Between channels, a change in the insulator's conduction edge over the channel's valence edge was 0.68 eV off (root mean square), where 0.5 was allowed and predicting no change gives 0.70. A change of insulator was 0.69 eV off for electrons, against 0.64, and 0.87 for holes, against 0.92. Without silica, both were about twice as far off as predicting no change. Against internal photoemission, the conduction edges of insulators other than silica lay 0.5 eV too low on silicon, on average, and 0.5 eV too high on germanium. Barriers for holes were 0.7 eV too high on average, and Al₂O₃'s and HfO₂'s on silicon 0.9 to 2.3 eV too high. Nine of the alloy channels weren't compared, SiGe among them. The channel's gap, which the barrier for electrons subtracts, is unchecked, as are the density, the permittivity and the bonds.", "properties": {}}, "caveats": ["The potential feels no long-range field, and it sets where the ions near the interface end up, and so the interface's dipole. Melting eight pairs again in r²SCAN moved their mean barriers by up to 0.7 eV, and the standard errors leave that out.", "A stack has a gap if r²SCAN gives it over 0.3 eV at its one k-point. The others are averaged in, and the mean is unsound if they are the majority.", "By our own rule, a cell is partly crystallised if its cations' strongest Bragg peak is over half a perfect crystal's. Glassy ones have 0.15 to 0.4 of it, and some lie between.", "The hybrid's gaps of these glasses can miss those of real films by about 2 eV either way. Silica's is 9.9 eV against a measured 8.9 (Afanas'ev and Stesmans, 2000)."], "against_photoemission": "This very pair wasn't compared. In the check's Ta₂O₅ on Si, the barrier for holes is 0.53 eV above one group's measured value. This design may miss by another amount.", "this_stack": {"electron_barrier_ev": -0.055, "hole_barrier_ev": 5.025, "r2scan_gap_at_one_k_point_ev": 0.025}, "mean_of_all_stacks": {"electron_barrier_ev": 0.531, "hole_barrier_ev": 4.439, "percent_with_a_gap": 70.0}, "partly_crystallised": false, "strongest_bragg_peak_of_the_cations": 0.227, "mean_atom_of_the_channel_faces": {"bonds_to_insulator_anions": 2.062, "bonds_to_insulator_cations": 0.0, "bonds_along_the_face": 0.0, "share_with_under_four_bonds": 0.0}, "largest_force_left_ev_angstrom": 0.091, "quench_ps": 13.8, "structure_from_learned_potential": {"lattice_angstrom": [[10.88, 0.0, 0.0], [0.0, 10.88, 0.0], [0.0, 0.0, 32.819]], "sites_fractional": [["Si", 0.0136, 0.0211, 0.4191], ["Si", 0.2325, 0.2147, 0.4141], ["Si", 0.9841, 0.4862, 0.4228], ["Si", 0.2696, 0.771, 0.418], ["Si", 0.4689, 0.9824, 0.4096], ["Si", 0.7688, 0.2858, 0.4141], ["Si", 0.5251, 0.5079, 0.4123], ["Si", 0.7155, 0.7269, 0.4126], ["Si", 0.1234, 0.3741, 0.3785], ["Si", 0.3641, 0.1184, 0.3673], ["Si", 0.1204, 0.8747, 0.3765], ["Si", 0.372, 0.6215, 0.3763], ["Si", 0.632, 0.3791, 0.368], ["Si", 0.8737, 0.1289, 0.3765], ["Si", 0.6173, 0.8728, 0.3715], ["Si", 0.8757, 0.6235, 0.3765], ["Si", 0.0003, 0.2513, 0.3336], ["Si", 0.2401, 0.9912, 0.3298], ["Si", 0.9983, 0.7491, 0.3338], ["Si", 0.247, 0.4971, 0.3343], ["Si", 0.4991, 0.2488, 0.331], ["Si", 0.7498, 0.0015, 0.3334], ["Si", 0.4938, 0.7452, 0.3314], ["Si", 0.7568, 0.506, 0.33], ["Si", 0.125, 0.125, 0.2901], ["Si", 0.375, 0.375, 0.2901], ["Si", 0.125, 0.625, 0.2901], ["Si", 0.375, 0.875, 0.2901], ["Si", 0.625, 0.125, 0.2901], ["Si", 0.875, 0.375, 0.2901], ["Si", 0.625, 0.625, 0.2901], ["Si", 0.875, 0.875, 0.2901], ["Si", 0.0, 0.0, 0.2486], ["Si", 0.25, 0.25, 0.2486], ["Si", 0.0, 0.5, 0.2486], ["Si", 0.25, 0.75, 0.2486], ["Si", 0.5, 0.0, 0.2486], ["Si", 0.75, 0.25, 0.2486], ["Si", 0.5, 0.5, 0.2486], ["Si", 0.75, 0.75, 0.2486], ["Si", 0.125, 0.375, 0.2072], ["Si", 0.375, 0.125, 0.2072], ["Si", 0.125, 0.875, 0.2072], ["Si", 0.375, 0.625, 0.2072], ["Si", 0.625, 0.375, 0.2072], ["Si", 0.875, 0.125, 0.2072], ["Si", 0.625, 0.875, 0.2072], ["Si", 0.875, 0.625, 0.2072], ["Si", 0.0, 0.25, 0.1658], ["Si", 0.25, 0.0, 0.1658], ["Si", 0.0, 0.75, 0.1658], ["Si", 0.25, 0.5, 0.1658], ["Si", 0.5, 0.25, 0.1658], ["Si", 0.75, 0.0, 0.1658], ["Si", 0.5, 0.75, 0.1658], ["Si", 0.75, 0.5, 0.1658], ["Si", 0.125, 0.125, 0.1243], ["Si", 0.375, 0.375, 0.1243], ["Si", 0.125, 0.625, 0.1243], ["Si", 0.375, 0.875, 0.1243], ["Si", 0.625, 0.125, 0.1243], ["Si", 0.875, 0.375, 0.1243], ["Si", 0.625, 0.625, 0.1243], ["Si", 0.875, 0.875, 0.1243], ["Si", 0.9994, 0.0032, 0.0827], ["Si", 0.2479, 0.2464, 0.0824], ["Si", 0.002, 0.4957, 0.0803], ["Si", 0.249, 0.7486, 0.0823], ["Si", 0.505, 0.997, 0.0834], ["Si", 0.746, 0.2541, 0.0827], ["Si", 0.4992, 0.5017, 0.0815], ["Si", 0.7544, 0.747, 0.0803], ["Si", 0.1241, 0.3624, 0.0377], ["Si", 0.3795, 0.1224, 0.0435], ["Si", 0.1296, 0.8839, 0.0422], ["Si", 0.3643, 0.6158, 0.0396], ["Si", 0.6195, 0.3735, 0.0391], ["Si", 0.87, 0.1261, 0.0425], ["Si", 0.6284, 0.8756, 0.0397], ["Si", 0.8798, 0.6215, 0.0367], ["Si", 0.9693, 0.259, 0.9967], ["Si", 0.2856, 0.9766, 0.001], ["Si", 0.0239, 0.7491, 0.0009], ["Si", 0.2749, 0.4543, 0.9958], ["Si", 0.4927, 0.2416, 0.9977], ["Si", 0.721, 0.0378, 0.9993], ["Si", 0.4795, 0.7624, 0.0036], ["Si", 0.7651, 0.471, 0.9958], ["O", 0.1575, 0.0757, 0.5614], ["Al", 0.181, 0.5135, 0.5943], ["O", 0.4659, 0.1459, 0.7267], ["O", 0.7537, 0.6507, 0.7831], ["O", 0.7928, 0.4952, 0.859], ["O", 0.8455, 0.4565, 0.6185], ["O", 0.3085, 0.9258, 0.6047], ["Ta", 0.9316, 0.7548, 0.9116], ["O", 0.0435, 0.5462, 0.4629], ["O", 0.7045, 0.4907, 0.9482], ["O", 0.5192, 0.8118, 0.5622], ["O", 0.2134, 0.4759, 0.952], ["O", 0.5987, 0.7342, 0.7228], ["O", 0.7712, 0.2732, 0.9077], ["O", 0.9211, 0.9416, 0.8904], ["O", 0.2187, 0.6695, 0.7553], ["O", 0.3886, 0.3592, 0.9914], ["Ta", 0.6888, 0.4645, 0.5979], ["O", 0.9925, 0.595, 0.9154], ["Al", 0.5221, 0.2015, 0.5714], ["O", 0.7679, 0.8763, 0.531], ["Ta", 0.685, 0.7713, 0.5642], ["Ta", 0.104, 0.6793, 0.5054], ["O", 0.6581, 0.8898, 0.8254], ["O", 0.3271, 0.5622, 0.6039], ["O", 0.5524, 0.5628, 0.888], ["O", 0.6773, 0.2486, 0.4515], ["Al", 0.5943, 0.6547, 0.7713], ["O", 0.4269, 0.0033, 0.7968], ["Al", 0.8591, 0.8606, 0.4848], ["O", 0.8114, 0.8759, 0.6887], ["O", 0.6368, 0.3114, 0.5825], ["O", 0.5774, 0.5154, 0.6359], ["O", 0.2107, 0.1972, 0.7253], ["Ta", 0.6419, 0.821, 0.6763], ["Al", 0.9387, 0.5324, 0.654], ["O", 0.4979, 0.7468, 0.6429], ["O", 0.5495, 0.9577, 0.6656], ["Ta", 0.0744, 0.1788, 0.694], ["O", 0.7092, 0.0468, 0.7323], ["O", 0.8736, 0.3709, 0.9863], ["O", 0.1631, 0.8154, 0.5369], ["Ta", 0.5026, 0.2419, 0.4646], ["O", 0.7586, 0.7327, 0.9106], ["O", 0.3562, 0.5673, 0.6861], ["O", 0.9332, 0.1747, 0.7384], ["Ta", 0.1833, 0.4896, 0.7957], ["O", 0.778, 0.0328, 0.952], ["O", 0.1085, 0.7845, 0.8974], ["Ta", 0.8686, 0.1173, 0.9117], ["O", 0.6192, 0.6176, 0.4264], ["O", 0.9487, 0.7411, 0.503], ["O", 0.0574, 0.889, 0.6173], ["O", 0.145, 0.3572, 0.5855], ["Ta", 0.3552, 0.1148, 0.9141], ["O", 0.3828, 0.8687, 0.987], ["Al", 0.1643, 0.9177, 0.5765], ["O", 0.3743, 0.8772, 0.4269], ["O", 0.5614, 0.3457, 0.8607], ["Ta", 0.5152, 0.3546, 0.8053], ["O", 0.9217, 0.6923, 0.6464], ["Ta", 0.4871, 0.8992, 0.8389], ["O", 0.4638, 0.0241, 0.88], ["Ta", 0.1973, 0.5839, 0.6995], ["O", 0.4634, 0.1988, 0.9467], ["O", 0.9789, 0.1852, 0.9524], ["O", 0.9917, 0.8518, 0.7343], ["Ta", 0.8184, 0.9316, 0.8408], ["O", 0.5114, 0.0728, 0.4467], ["O", 0.1633, 0.4535, 0.7382], ["Ta", 0.3329, 0.113, 0.7618], ["O", 0.3788, 0.234, 0.5926], ["O", 0.7514, 0.8001, 0.4528], ["O", 0.1162, 0.8627, 0.812], ["O", 0.9889, 0.0231, 0.6846], ["Ta", 0.2129, 0.2053, 0.593], ["O", 0.1069, 0.5279, 0.6498], ["Ta", 0.8656, 0.3622, 0.7287], ["O", 0.1146, 0.5759, 0.551], ["O", 0.1856, 0.115, 0.7997], ["O", 0.504, 0.2226, 0.5194], ["O", 0.5115, 0.7835, 0.8864], ["O", 0.8877, 0.982, 0.7914], ["O", 0.3256, 0.8087, 0.8457], ["O", 0.8748, 0.3817, 0.4308], ["O", 0.2598, 0.045, 0.9564], ["Al", 0.1825, 0.8726, 0.8621], ["O", 0.4992, 0.7223, 0.8084], ["Al", 0.608, 0.6946, 0.9189], ["O", 0.6221, 0.2418, 0.785], ["O", 0.1414, 0.7505, 0.6863], ["Al", 0.6204, 0.1812, 0.7353], ["O", 0.548, 0.696, 0.9664], ["O", 0.5554, 0.4955, 0.7757], ["O", 0.7122, 0.8107, 0.6182], ["Ta", 0.4095, 0.6442, 0.8605], ["O", 0.9964, 0.1704, 0.8694], ["O", 0.7153, 0.2982, 0.7134], ["Ta", 0.6867, 0.4165, 0.8959], ["O", 0.9934, 0.326, 0.6842], ["O", 0.1244, 0.1198, 0.43], ["Al", 0.4352, 0.5956, 0.639], ["Ta", 0.4731, 0.9112, 0.61], ["O", 0.2128, 0.0275, 0.8752], ["O", 0.3272, 0.2426, 0.4516], ["Ta", 0.9941, 0.8328, 0.6656], ["Ta", 0.1537, 0.1835, 0.85], ["O", 0.6144, 0.1394, 0.9962], ["O", 0.7628, 0.0789, 0.8625], ["O", 0.2818, 0.2469, 0.8854], ["O", 0.2515, 0.9542, 0.7403], ["O", 0.9364, 0.8138, 0.9656], ["O", 0.1372, 0.3515, 0.8228], ["O", 0.5436, 0.0505, 0.588], ["O", 0.3698, 0.2742, 0.79], ["O", 0.3394, 0.5221, 0.8203], ["O", 0.6956, 0.5954, 0.5585], ["O", 0.8854, 0.7479, 0.844], ["Ta", 0.8693, 0.5874, 0.8172], ["Ta", 0.8719, 0.0046, 0.7342], ["O", 0.8755, 0.4301, 0.7807], ["O", 0.9493, 0.969, 0.4599], ["O", 0.0488, 0.5884, 0.8089], ["O", 0.8736, 0.5135, 0.7024], ["O", 0.4941, 0.4174, 0.4507], ["O", 0.2168, 0.7217, 0.461], ["Ta", 0.1494, 0.8315, 0.7591], ["Al", 0.1541, 0.6117, 0.9306], ["O", 0.2851, 0.6197, 0.8956], ["O", 0.1391, 0.6894, 0.9774], ["O", 0.1606, 0.1573, 0.6447]]}, "structure_after_r2scan": {"lattice_angstrom": [[10.88, 0.0, 0.0], [0.0, 10.88, 0.0], [0.0, 0.0, 32.819]], "sites_fractional": [["Si", 0.0186, 0.0227, 0.4186], ["Si", 0.2344, 0.216, 0.4136], ["Si", 0.986, 0.4849, 0.4223], ["Si", 0.2742, 0.7731, 0.4174], ["Si", 0.4702, 0.9843, 0.4104], ["Si", 0.7708, 0.2875, 0.4147], ["Si", 0.5283, 0.5106, 0.4125], ["Si", 0.7172, 0.729, 0.4145], ["Si", 0.1254, 0.375, 0.3783], ["Si", 0.3665, 0.1193, 0.3673], ["Si", 0.1235, 0.8753, 0.3765], ["Si", 0.3746, 0.6226, 0.3764], ["Si", 0.634, 0.3804, 0.3684], ["Si", 0.8747, 0.1296, 0.3771], ["Si", 0.62, 0.8749, 0.3728], ["Si", 0.8768, 0.6255, 0.3775], ["Si", 0.0009, 0.2517, 0.3338], ["Si", 0.242, 0.9924, 0.3298], ["Si", 0.9995, 0.7497, 0.334], ["Si", 0.2485, 0.4985, 0.3341], ["Si", 0.5008, 0.2501, 0.3313], ["Si", 0.7511, 0.0022, 0.3336], ["Si", 0.4965, 0.7474, 0.332], ["Si", 0.7584, 0.5076, 0.3305], ["Si", 0.125, 0.125, 0.2901], ["Si", 0.375, 0.375, 0.2901], ["Si", 0.125, 0.625, 0.2901], ["Si", 0.375, 0.875, 0.2901], ["Si", 0.625, 0.125, 0.2901], ["Si", 0.875, 0.375, 0.2901], ["Si", 0.625, 0.625, 0.2901], ["Si", 0.875, 0.875, 0.2901], ["Si", 0.0, 0.0, 0.2486], ["Si", 0.25, 0.25, 0.2486], ["Si", 0.0, 0.5, 0.2486], ["Si", 0.25, 0.75, 0.2486], ["Si", 0.5, 0.0, 0.2486], ["Si", 0.75, 0.25, 0.2486], ["Si", 0.5, 0.5, 0.2486], ["Si", 0.75, 0.75, 0.2486], ["Si", 0.125, 0.375, 0.2072], ["Si", 0.375, 0.125, 0.2072], ["Si", 0.125, 0.875, 0.2072], ["Si", 0.375, 0.625, 0.2072], ["Si", 0.625, 0.375, 0.2072], ["Si", 0.875, 0.125, 0.2072], ["Si", 0.625, 0.875, 0.2072], ["Si", 0.875, 0.625, 0.2072], ["Si", 0.0, 0.25, 0.1658], ["Si", 0.25, 0.0, 0.1658], ["Si", 0.0, 0.75, 0.1658], ["Si", 0.25, 0.5, 0.1658], ["Si", 0.5, 0.25, 0.1658], ["Si", 0.75, 0.0, 0.1658], ["Si", 0.5, 0.75, 0.1658], ["Si", 0.75, 0.5, 0.1658], ["Si", 0.125, 0.125, 0.1243], ["Si", 0.375, 0.375, 0.1243], ["Si", 0.125, 0.625, 0.1243], ["Si", 0.375, 0.875, 0.1243], ["Si", 0.625, 0.125, 0.1243], ["Si", 0.875, 0.375, 0.1243], ["Si", 0.625, 0.625, 0.1243], ["Si", 0.875, 0.875, 0.1243], ["Si", 0.9997, 0.0026, 0.0829], ["Si", 0.2477, 0.2461, 0.083], ["Si", 0.0011, 0.4962, 0.0805], ["Si", 0.2494, 0.7487, 0.0822], ["Si", 0.5049, 0.9978, 0.0835], ["Si", 0.7473, 0.2539, 0.0832], ["Si", 0.499, 0.5025, 0.0817], ["Si", 0.7537, 0.749, 0.0806], ["Si", 0.1244, 0.3627, 0.0386], ["Si", 0.378, 0.1227, 0.0439], ["Si", 0.1292, 0.8845, 0.0418], ["Si", 0.3659, 0.6176, 0.0391], ["Si", 0.6213, 0.3744, 0.0401], ["Si", 0.8711, 0.1262, 0.0427], ["Si", 0.6295, 0.8781, 0.0395], ["Si", 0.8788, 0.6238, 0.0369], ["Si", 0.9697, 0.2614, 0.9986], ["Si", 0.2853, 0.9775, 0.0016], ["Si", 0.0245, 0.748, 0.0014], ["Si", 0.277, 0.4537, 0.9982], ["Si", 0.4933, 0.2435, 1.0], ["Si", 0.7208, 0.0422, 0.0002], ["Si", 0.4811, 0.7655, 0.0042], ["Si", 0.7669, 0.4725, 0.9978], ["O", 0.1687, 0.0742, 0.5617], ["Al", 0.1987, 0.5123, 0.5922], ["O", 0.4679, 0.1542, 0.7269], ["O", 0.7549, 0.6562, 0.7839], ["O", 0.7962, 0.5049, 0.8601], ["O", 0.8641, 0.451, 0.6191], ["O", 0.3221, 0.9212, 0.6019], ["Ta", 0.9385, 0.7619, 0.9103], ["O", 0.0479, 0.5426, 0.4629], ["O", 0.7076, 0.4963, 0.9497], ["O", 0.544, 0.8057, 0.561], ["O", 0.2161, 0.4658, 0.9534], ["O", 0.6064, 0.7375, 0.7226], ["O", 0.7713, 0.282, 0.9085], ["O", 0.9142, 0.9527, 0.8905], ["O", 0.2356, 0.6721, 0.7548], ["O", 0.3953, 0.3648, 0.9937], ["Ta", 0.7112, 0.4595, 0.5958], ["O", 0.0029, 0.6019, 0.9126], ["Al", 0.5361, 0.2012, 0.5704], ["O", 0.7896, 0.883, 0.5329], ["Ta", 0.71, 0.7654, 0.5621], ["Ta", 0.1101, 0.6755, 0.5039], ["O", 0.66, 0.8997, 0.8271], ["O", 0.3451, 0.5578, 0.6026], ["O", 0.5537, 0.5708, 0.8898], ["O", 0.679, 0.2507, 0.4523], ["Al", 0.5957, 0.6613, 0.7716], ["O", 0.426, 0.0103, 0.7977], ["Al", 0.869, 0.8606, 0.4847], ["O", 0.8242, 0.8759, 0.6863], ["O", 0.6555, 0.3061, 0.5814], ["O", 0.5984, 0.5147, 0.6329], ["O", 0.2098, 0.1994, 0.7244], ["Ta", 0.6537, 0.815, 0.6743], ["Al", 0.9595, 0.5112, 0.6577], ["O", 0.51, 0.7453, 0.6402], ["O", 0.5643, 0.9534, 0.6606], ["Ta", 0.0766, 0.1909, 0.6915], ["O", 0.7145, 0.0551, 0.7275], ["O", 0.8755, 0.3738, 0.987], ["O", 0.1673, 0.813, 0.5365], ["Ta", 0.5036, 0.2453, 0.4647], ["O", 0.7632, 0.7402, 0.9093], ["O", 0.38, 0.5701, 0.6851], ["O", 0.9342, 0.1862, 0.7354], ["Ta", 0.1882, 0.5011, 0.7944], ["O", 0.7777, 0.0414, 0.9519], ["O", 0.1016, 0.8073, 0.8929], ["Ta", 0.869, 0.1269, 0.9124], ["O", 0.6212, 0.6195, 0.4282], ["O", 0.954, 0.7368, 0.5031], ["O", 0.069, 0.8863, 0.6174], ["O", 0.1646, 0.3566, 0.5826], ["Ta", 0.3522, 0.1189, 0.915], ["O", 0.3828, 0.8706, 0.9874], ["Al", 0.1739, 0.9158, 0.5755], ["O", 0.3768, 0.8791, 0.4286], ["O", 0.5653, 0.354, 0.8606], ["Ta", 0.522, 0.3584, 0.8052], ["O", 0.9482, 0.6788, 0.6499], ["Ta", 0.4887, 0.9064, 0.8396], ["O", 0.4644, 0.0291, 0.8807], ["Ta", 0.2205, 0.5866, 0.6984], ["O", 0.4572, 0.2017, 0.9483], ["O", 0.9794, 0.1908, 0.9529], ["O", 0.0026, 0.8572, 0.7316], ["Ta", 0.8206, 0.9465, 0.8394], ["O", 0.5126, 0.0754, 0.4474], ["O", 0.1794, 0.4587, 0.737], ["Ta", 0.3341, 0.1187, 0.7615], ["O", 0.3963, 0.2272, 0.596], ["O", 0.7538, 0.7987, 0.4558], ["O", 0.1278, 0.8711, 0.8071], ["O", 0.0005, 0.0322, 0.6837], ["Ta", 0.2297, 0.2048, 0.5913], ["O", 0.1304, 0.525, 0.6503], ["Ta", 0.8625, 0.3685, 0.7298], ["O", 0.1276, 0.5746, 0.5502], ["O", 0.189, 0.1265, 0.7988], ["O", 0.5014, 0.2307, 0.5201], ["O", 0.513, 0.7908, 0.8874], ["O", 0.888, 0.9859, 0.788], ["O", 0.3278, 0.815, 0.8469], ["O", 0.8767, 0.3822, 0.4325], ["O", 0.2577, 0.0438, 0.956], ["Al", 0.1844, 0.8854, 0.8581], ["O", 0.5025, 0.7296, 0.8094], ["Al", 0.6134, 0.7042, 0.9194], ["O", 0.6276, 0.2443, 0.7849], ["O", 0.1577, 0.753, 0.6877], ["Al", 0.6232, 0.1865, 0.7344], ["O", 0.5509, 0.7032, 0.9663], ["O", 0.5561, 0.502, 0.7764], ["O", 0.7335, 0.7946, 0.6171], ["Ta", 0.4092, 0.6525, 0.8631], ["O", 0.0004, 0.1813, 0.87], ["O", 0.712, 0.3079, 0.7131], ["Ta", 0.689, 0.4266, 0.8969], ["O", 0.9951, 0.3443, 0.683], ["O", 0.1273, 0.1221, 0.4306], ["Al", 0.4558, 0.5921, 0.6369], ["Ta", 0.4879, 0.9077, 0.6062], ["O", 0.2142, 0.0379, 0.8728], ["O", 0.3287, 0.2464, 0.4511], ["Ta", 0.004, 0.8284, 0.6654], ["Ta", 0.1557, 0.197, 0.8496], ["O", 0.615, 0.1433, 0.9948], ["O", 0.7702, 0.096, 0.8592], ["O", 0.2795, 0.2545, 0.8867], ["O", 0.2648, 0.9592, 0.7382], ["O", 0.9405, 0.8139, 0.9649], ["O", 0.1406, 0.3633, 0.8218], ["O", 0.5585, 0.047, 0.5841], ["O", 0.3748, 0.2806, 0.7911], ["O", 0.3379, 0.5346, 0.8223], ["O", 0.7203, 0.589, 0.5565], ["O", 0.8889, 0.7569, 0.8429], ["Ta", 0.8719, 0.5968, 0.8177], ["Ta", 0.8769, 0.0098, 0.7307], ["O", 0.8742, 0.4344, 0.7819], ["O", 0.9575, 0.9681, 0.4597], ["O", 0.0505, 0.5974, 0.8057], ["O", 0.8728, 0.519, 0.7036], ["O", 0.4956, 0.4206, 0.451], ["O", 0.2225, 0.7205, 0.4606], ["Ta", 0.1625, 0.8344, 0.7546], ["Al", 0.1571, 0.5993, 0.9332], ["O", 0.2843, 0.6287, 0.8984], ["O", 0.1378, 0.6843, 0.9776], ["O", 0.1674, 0.1733, 0.6433]]}, "definitions": "The barrier for holes is the channel's valence edge less the insulator's, and that for electrons is the insulator's conduction edge less the channel's. By our own rule, the glass's valence edge passes over one filled level for every 20 anions, which in oxides usually puts it 0.2 to 0.7 eV under the highest, and with nitrogen can put it further. Its conduction edge passes over up to as many empty levels that are spread over fewer than ten atoms.", "run_times": ["r²SCAN and HSE06 on the channel's crystal in our DFT code (8 atoms): 26 s on 16 vCPUs (Intel Xeon).", "melt, quench and vibrations of the glass with PET-MAD, 6 runs (96 atoms): 1,826 to 2,094 s each on 4 vCPUs (AMD EPYC).", "r²SCAN relaxation of the glass in our DFT code, 6 runs (96 atoms): 164 to 780 s each on 16 vCPUs (AMD EPYC).", "levels of the glass in our DFT code, once with HSE06 and twice with dielectric-dependent PBE0, 6 runs (96 atoms): 174 to 640 s each on 16 vCPUs (AMD EPYC, Intel Xeon).", "melt and quench of the insulator on the channel with PET-MAD, 10 runs (219 atoms): 446 to 1,293 s each on 16 vCPUs (AMD EPYC, Intel Xeon).", "r²SCAN relaxation of the stack in our DFT code, 10 runs (219 atoms): 100 to 221 s each on 16 vCPUs (AMD EPYC, Intel Xeon)."]}